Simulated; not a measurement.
{"formula": "CdSnAsP", "space_group": "Cc", "property": "band gap under pressure", "method": {"name": "r²SCAN+rVV10, from cells of slightly less and more volume with the shape and atoms relaxed, at 0 K", "program": "dft", "known_error": "In our tests of r²SCAN on nine mostly stiff crystals without moments, the gap's dE/d ln V was on average 1.0 eV from the measured one and its dE/dP 7 meV per GPa, though a soft crystal's error per GPa can be many times that."}, "notes": ["The slopes leave out spin–orbit coupling, which can change them."], "caution": "The crystal's structure or ground state is in some doubt; see the notes after the results.", "values": {"gap_slope_with_pressure_meV_per_GPa": 73.5, "gap_slope_with_log_volume_eV": -4.59, "least_direct_gap_slope_with_log_volume_eV": -4.59, "hydrostatic_bulk_modulus_GPa": 62.5}, "structure": {"cell": {"a": 8.501, "b": 8.502, "c": 7.228, "beta": 125.65}, "sites": [["Cd", "4a", 0, 0.1354, 0], ["Sn", "4a", 0.0113, 0.3777, 0.5008], ["As", "4a", 0.1341, 0.1243, 0.7497], ["P", "4a", 0.1296, 0.3808, 0.2514]], "relaxed_in": "r²SCAN+rVV10", "starting_structure": "a calculated one from the Open Quantum Materials Database"}, "ground_state": {"method": "r²SCAN+rVV10", "program": "dft", "energy_above_hull_meV_per_atom": 2, "band_gap_eV": 0.38, "band_gap_with_spin_orbit_eV": 0.35, "magnetic_order": "none"}, "notes_on_the_results": {"notes": ["With 1% less and more volume (steps of 0.01 in ln V), and the shape and atoms relaxed, the pressure changes by +0.64 and −0.61 GPa, which is a bulk modulus of 62.5 GPa. Each 1% of volume changes a by 0.33%, b by 0.33% and c by 0.33%, and the angles too.", "The r²SCAN+rVV10 gap changes by +46 meV when squeezed and by −46 meV when stretched, so dE/d ln V is −4.59 eV and dE/dP is 73.5 meV per GPa.", "The gap stays direct, so the least direct gap has nearly the same slope.", "The remaining notes are on the crystal's structure and ground state.", "In r²SCAN+rVV10, a gap as narrow as this crystal's is often half the real one, or less."]}, "run_times": {"this_property": ["r²SCAN+rVV10 relaxation in a fixed cell, 7 runs (8 atoms, 180 k-points): from 9 s (1 step) to 25 s (4 steps) on 16 vCPUs (AMD EPYC), summing to 2.1 min.", "r²SCAN+rVV10 single point with band energies, 3 runs (8 atoms, bands at 59 k-points): from 10 s (120 k-points) to 12 s (5×5×5 k-mesh) on 16 vCPUs (AMD EPYC), summing to 33 s.", "Together these used 43 vCPU-minutes."]}}